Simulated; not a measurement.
{"formula": "Ag3Zn3Ga", "space_group": "P-1", "property": "Bader charges", "method": {"name": "r²SCAN, with Bader's analysis of the density", "program": "our DFT code", "known_error": "In our tests on over 100 crystals, our DFT code's and VASP's mean charges of an element differed by 0.01 e in the median, and by about 0.3 e at most, in perchlorates, where our DFT code's match a calculation with all the electrons."}, "notes": ["Sites are numbered by element in the order of the structure's list, and are given only where an element's atoms differ by 0.05 e or more.", "A Bader charge is not an oxidation state: in a salt it's usually smaller, and in an alloy it also counts how the atoms share the space.", "Our own script averages the atoms' charges, and gives any maximum of the density on a bond between two like atoms of a non-metal or metalloid to those atoms.", "Electrons between the atoms, as in an electride, count as an atom's unless the density has a maximum there."], "structure": {"cell": {"a": 4.908, "b": 6.602, "c": 7.712, "alpha": 74.45, "beta": 78.13, "gamma": 72.4}, "sites": [["Ag", "2i", 0.2061, 0.4602, 0.1124], ["Ag", "2i", 0.2518, 0.7705, 0.7735], ["Ag", "2i", 0.2799, 0.0274, 0.3907], ["Zn", "2i", 0.028, 0.1977, 0.7083], ["Zn", "2i", 0.2278, 0.0463, 0.0289], ["Zn", "2i", 0.4444, 0.3248, 0.7959], ["Ga", "2i", 0.306, 0.4183, 0.4592]], "relaxed_in": "r²SCAN", "starting_structure": "a calculated one from the Alexandria database"}, "values": {"mean_charges_e": {"Ag": -0.11, "Zn": 0.1, "Ga": 0.03}, "charges_of_unlike_sites_e": {"Ag1": -0.1, "Ag2": -0.14, "Ag3": -0.08}, "mean_basin_volumes_Å3": {"Ag": 18.2, "Zn": 14.2, "Ga": 16.6}}, "ground_state": {"method": "r²SCAN", "program": "our DFT code", "energy_above_hull_meV_per_atom": 42, "magnetic_order": "none"}, "run_times": {"this_property": ["Our DFT code, r²SCAN single point with Bader charges (14 atoms, 420 k-points): 69 s on 16 vCPUs (Intel Xeon)."]}}